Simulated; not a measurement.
{"formula": "CsTi2Cl7", "space_group": "P2_1/m", "property": "Bader charges", "method": {"name": "r²SCAN+U+rVV10 (U = 1.4 eV on Ti), with Bader's analysis of the density", "program": "our DFT code", "known_error": "In our tests on over 100 crystals, our DFT code's and VASP's mean charges of an element differed by 0.01 e in the median, and by about 0.3 e at most, in perchlorates, where our DFT code's match a calculation with all the electrons."}, "notes": ["Sites are numbered by element in the order of the structure's list, and are given only where an element's atoms differ by 0.05 e or more.", "A Bader charge is not an oxidation state: in a salt it's usually smaller, and in an alloy it also counts how the atoms share the space.", "Our own script averages the atoms' charges, and gives any maximum of the density on a bond between two like atoms of a non-metal or metalloid to those atoms.", "The remaining notes are on the crystal's structure and ground state.", "In our tests on five chlorides and bromides, the gap in r²SCAN with a U was up to 1.5 eV too narrow.", "r²SCAN+U+rVV10 can choose the wrong magnetic order, or give one to a crystal that really has none.", "A U can give moments to a compound with one d electron that really has none, as it does the metal SrVO₃, and VO₂, whose ions really pair."], "caution": "The crystal's structure or ground state is in some doubt; see the notes after the results.", "values": {"mean_charges_e": {"Cs": 0.89, "Ti": 1.91, "Cl": -0.67}, "charges_of_unlike_sites_e": {"Cl1": -0.69, "Cl2": -0.69, "Cl3": -0.7, "Cl4": -0.63, "Cl5": -0.68}, "mean_basin_volumes_Å3": {"Cs": 36.8, "Ti": 9.5, "Cl": 29.8}}, "structure": {"cell": {"a": 6.27, "b": 11.711, "c": 7.209, "beta": 90.96}, "sites": [["Cs", "2e", 0.0585, 0.25, 0.3627], ["Ti", "4f", 0.4054, 0.1102, 0.8546], ["Cl", "2e", 0.1062, 0.25, 0.8644], ["Cl", "2e", 0.5621, 0.25, 0.6363], ["Cl", "2e", 0.5544, 0.25, 0.0891], ["Cl", "4f", 0.2503, 0.004, 0.6264], ["Cl", "4f", 0.2647, 0.5006, 0.1132]], "relaxed_in": "r²SCAN+U+rVV10 (U = 1.4 eV on Ti)", "starting_structure": "a calculated one from the Materials Project"}, "ground_state": {"method": "r²SCAN+U+rVV10", "program": "our DFT code", "energy_above_hull_meV_per_atom": 7, "magnetic_order": "antiferromagnetic"}, "notes_on_the_results": {"notes": ["The remaining notes are on the crystal's structure and ground state.", "The crystal lies 7 meV per atom above another structure of this formula, a measured one (COD 1540763) in space group P2/c."]}, "run_times": {"this_property": ["Our DFT code, r²SCAN+U+rVV10 single point with Bader charges (20 atoms, 72 k-points, spin-polarised): 1.9 min on 16 vCPUs (AMD EPYC)."]}}